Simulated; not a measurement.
{"formula": "V12Sn3Ge", "space_group": "Pmmm", "property": "a calculation that gave no result", "of": {"calculation": "magnetocrystalline anisotropy", "settings": {"functional": "r2SCAN", "self-consistent": false}}, "method": {"name": "magnetocrystalline anisotropy, for the crystal as relaxed in r²SCAN", "program": "dft"}, "notes": ["The remaining notes are on the crystal's structure and ground state.", "r²SCAN can give a metal moments that are too large, or that the real one lacks, and can choose the wrong order."], "caution": "The crystal's structure or ground state is in some doubt; see the notes after the results.", "structure": {"cell": {"a": 4.913, "b": 4.919, "c": 9.853}, "sites": [["V", "2i", 0.2476, 0, 0], ["V", "2j", 0.2679, 0, 0.5], ["V", "2r", 0, 0.5, 0.1264], ["V", "2r", 0, 0.5, 0.3792], ["V", "4v", 0.5, 0.2553, 0.2642], ["Sn", "1f", 0.5, 0.5, 0], ["Sn", "2q", 0, 0, 0.2536], ["Ge", "1h", 0.5, 0.5, 0.5]], "relaxed_in": "r²SCAN", "starting_structure": "a calculated one from the Alexandria database"}, "ground_state": {"method": "r²SCAN", "program": "dft", "energy_above_hull_meV_per_atom": 33, "magnetic_order": "antiferromagnetic"}, "notes_on_the_results": {"notes": ["The anisotropy is not settled, since the spins' response to spin–orbit coupling comes out unstable. An unstable response may be the method's fault, or the calculated collinear order may be no minimum.", "The remaining notes are on the crystal's structure and ground state.", "In its magnetic order, a distortion strains the crystal by up to 0.3% and shifts atoms by up to 0.08 Å, which is averaged out in the structure that is given."]}, "run_times": {"this_calculation": ["r²SCAN single point with force-theorem magnetic anisotropy, stopped by an error, 3 runs (16 atoms, 160 k-points, spin-polarised): 5.7 to 11 min each on 16 vCPUs (Intel Xeon), summing to 26 min."]}}